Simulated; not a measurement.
{"formula": "LiCdP", "space_group": "F-43m", "property": "the gap, split-off energies, and Rashba and valley splittings of an insulator", "method": {"name": "a study of the band edges with spin–orbit coupling, starting from the crystal as relaxed in r²SCAN", "program": "dft", "settings": {"functional": "r2SCAN"}, "run_in": "r²SCAN with spin–orbit coupling", "as_run": ["The DFT code calculated the crystal again in r²SCAN with spin–orbit coupling, self-consistently and with no atom moved."], "in_general": "The DFT code finds the band edges self-consistently with spin–orbit coupling, on the ground state's structure. A Rashba or other linear coefficient is half the slope at which the spins' branches part, from where time reversal joins them. In r²SCAN, split-off energies lie typically 5% under the measurements in Carrier and Wei (arXiv:cond-mat/0403409). One giant Rashba splitting matches Sakano's photoemission (arXiv:1205.3005). The gaps are too narrow. The DFT code gives the levels and spins. Our own scripts take their differences and slopes, and take the crystal field out of a split-off energy by Hopfield's model."}, "notes": ["The DFT code calculated the crystal again in r²SCAN with spin–orbit coupling, self-consistently and with no atom moved."], "structure": {"cell": {"a": 6.092}, "sites": [["Li", "4a", 0, 0, 0], ["Cd", "4b", 0.5, 0.5, 0.5], ["P", "4c", 0.25, 0.25, 0.25]], "relaxed_in": "r²SCAN", "starting_structure": "a calculated one from the Open Quantum Materials Database"}, "values": {"band_gap_with_spin–orbit_coupling_in_r²SCAN_in_eV": 1.1, "split-off_energy_of_the_valence_edge_in_r²SCAN_in_eV": 0.025, "spin_splitting_at_the_valence_edge_in_r²SCAN_in_meV": 0, "linear_coefficient_of_the_valence_edge's_spin_splitting_in_r²SCAN_in_eV_Å": null, "share_of_Rashba's_pattern_in_the_valence_edge's_spins_in_r²SCAN_in_%": null, "share_of_the_valence_edge's_spins_on_one_axis_in_r²SCAN_in_%": null, "overall_share_of_the_valence_edge's_spins_on_one_axis_in_r²SCAN_in_%": null, "split-off_energy_of_the_conduction_edge_in_r²SCAN_in_eV": null, "spin_splitting_at_the_conduction_edge_in_r²SCAN_in_meV": 0, "linear_coefficient_of_the_conduction_edge's_spin_splitting_in_r²SCAN_in_eV_Å": 0.0, "share_of_Rashba's_pattern_in_the_conduction_edge's_spins_in_r²SCAN_in_%": 0, "share_of_the_conduction_edge's_spins_on_one_axis_in_r²SCAN_in_%": null, "overall_share_of_the_conduction_edge's_spins_on_one_axis_in_r²SCAN_in_%": null, "valley_splitting_of_the_valence_edge_in_r²SCAN_in_meV": 0}, "notes_on_the_results": {"notes": ["Band gap with the coupling: 1.10 eV, direct, at Γ, against 1.11 eV without it.", "Without the coupling, the valence edge at Γ is a threefold level. With it, the edge there is fourfold, counting spins, and a twofold level lies 25 meV lower, which is the split-off energy.", "Without the coupling, the conduction edge isn't a threefold level that lies clear of the other bands, so it gets no split-off energy.", "Spins at the valence edge: the band's two branches lie within 1 meV of each other. At Γ the level is fourfold, or nearly, so no one linear coefficient describes it. In the directions that were tried, a step of 0.004 Å⁻¹ parts the two levels nearest the gap as an α of up to 0.05 eV Å would, which doesn't count.", "Spins at the conduction edge: the band's two branches lie within 1 meV of each other. Near Γ they have no splitting that is linear in k, or one with a coefficient under 0.05 eV Å."]}, "run_times": {"this_calculation": ["r²SCAN+SOC single point with band energies (3 atoms, 6×6×6 k-mesh, with a search for the band edges over many further k-points): 7 s on 4 vCPUs (AMD EPYC)."]}}